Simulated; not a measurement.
{"formula": "Sr2V3O9", "space_group": "P2_1/c", "property": "Bader charges", "method": {"name": "r²SCAN+U (U = 1 eV on V), with Bader's analysis of the density", "program": "our DFT code", "known_error": "In our tests on over 100 crystals, our DFT code's and VASP's mean charges of an element differed by 0.01 e in the median, and by about 0.3 e at most, in perchlorates, where our DFT code's match a calculation with all the electrons."}, "notes": ["Sites are numbered by element in the order of the structure's list, and are given only where an element's atoms differ by 0.05 e or more.", "A Bader charge is not an oxidation state: in a salt it's usually smaller, and in an alloy it also counts how the atoms share the space.", "Our own script averages the atoms' charges, and gives any maximum of the density on a bond between two like atoms of a non-metal or metalloid to those atoms.", "The remaining notes are on the crystal's structure and ground state.", "r²SCAN+U can choose the wrong magnetic order, or give one to a crystal that really has none.", "A U can give moments to a compound with one d electron that really has none, as it does the metal SrVO₃, and VO₂, whose ions really pair."], "values": {"mean_charges_e": {"Sr": 1.69, "V": 2.25, "O": -1.12}, "charges_of_unlike_sites_e": {"V1": 2.26, "V2": 2.21, "V3": 2.27, "O1": -1.14, "O2": -1.08, "O3": -1.14, "O4": -1.19, "O5": -1.0, "O6": -1.2, "O7": -1.14, "O8": -1.08, "O9": -1.15}, "mean_basin_volumes_Å3": {"Sr": 16.8, "V": 7.2, "O": 14.4}}, "structure": {"cell": {"a": 6.96, "b": 16.252, "c": 7.291, "beta": 116.02}, "sites": [["Sr", "4e", 0.2479, 0.1254, 0.5004], ["Sr", "4e", 0.2497, 0.5483, 0.4968], ["V", "4e", 0.2492, 0.579, 0.9988], ["V", "4e", 0.25, 0.7445, 0.717], ["V", "4e", 0.2511, 0.1601, 0.0014], ["O", "4e", 0.0527, 0.2232, 0.8328], ["O", "4e", 0.0537, 0.5192, 0.8362], ["O", "4e", 0.1419, 0.0973, 0.1154], ["O", "4e", 0.1546, 0.6403, 0.1405], ["O", "4e", 0.2427, 0.7126, 0.4993], ["O", "4e", 0.3492, 0.6384, 0.8587], ["O", "4e", 0.3638, 0.0989, 0.8878], ["O", "4e", 0.4399, 0.518, 0.1626], ["O", "4e", 0.444, 0.2257, 0.1688]], "relaxed_in": "r²SCAN+U (U = 1 eV on V)", "starting_structure": "a calculated one from the Alexandria database"}, "ground_state": {"method": "r²SCAN+U", "program": "our DFT code", "energy_above_hull_meV_per_atom": 0, "magnetic_order": "antiferromagnetic"}, "run_times": {"this_property": ["Our DFT code, r²SCAN+U single point with Bader charges (112 atoms, 36 k-points, spin-polarised): 3.7 min on 32 vCPUs (AMD EPYC)."]}}